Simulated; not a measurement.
{"formula": "TlV3O8", "space_group": "P2_1/m", "property": "electronic permittivity and Born charges", "method": {"name": "HSE06 perturbation theory, with the ions held, on the structure from r²SCAN", "program": "dft", "known_error": "In our tests of HSE06 on 19 crystals without moments, the electronic permittivity was typically 2% from the measured one, and at worst 35% too low."}, "notes": ["The indices and the reflectance, at normal incidence, hold well below the gap and above the vibrations, and the polarisability is by Clausius and Mossotti's relation. A single permittivity is a mean over directions, and the single index and the reflectance follow from the mean electronic permittivity. The principal indices are listed lowest first, and the birefringence is their spread.", "Tensors have x along a and y in the plane of a and b, and a Born tensor is that of the atom at its site's listed position, with a row for each direction of the field. An element's sites are numbered in the structure's order.", "The structure's stability wasn't tested in HSE06.", "The values leave out spin–orbit coupling.", "The remaining notes are on the crystal's structure and ground state.", "The gap in r²SCAN is typically 20 to 30% too narrow, by our tests."], "caution": "The crystal's structure or ground state is in some doubt; see the notes after the results.", "values": {"electronic_permittivity": 4.52, "refractive_index": 2.13, "principal_refractive_indices": [1.943, 2.196, 2.228], "birefringence": 0.285, "reflectance_below_the_gap": 0.13, "electronic_polarisability_Å3_per_formula_unit": 21.1, "electronic_permittivity_tensor": [[4.87, 0, 0.32], [0, 4.82, 0], [0.32, 0, 3.87]], "born_charges_e": [{"site": "Tl", "mean": 1.97, "tensor": [[1.84, 0, 0.17], [0, 1.54, 0], [0.48, 0, 2.53]]}, {"site": "V1", "mean": 5.4, "tensor": [[6.97, 0, 2.16], [0, 6.23, 0], [0.82, 0, 3.01]]}, {"site": "V2", "mean": 4.5, "tensor": [[5.02, 0.05, -0.11], [-0.19, 5.39, 1.15], [0.35, 0.35, 3.1]]}, {"site": "O1", "mean": -2.38, "tensor": [[-1.99, 0, -0.07], [0, -3.97, 0], [-0.26, 0, -1.17]]}, {"site": "O2", "mean": -1.27, "tensor": [[-1.6, 0, 0.7], [0, -0.71, 0], [0.43, 0, -1.5]]}, {"site": "O3", "mean": -2.22, "tensor": [[-3.57, 1.26, -0.61], [1.27, -1.88, 0.17], [-0.33, 0.3, -1.22]]}, {"site": "O4", "mean": -2.62, "tensor": [[-2.95, 1.64, -0.02], [1.69, -3.21, 1.65], [-0.14, 0.98, -1.69]]}, {"site": "O5", "mean": -1.52, "tensor": [[-1.11, 0.63, -0.75], [0.68, -1.85, 1.21], [-0.6, 0.92, -1.62]]}]}, "structure": {"cell": {"a": 5.016, "b": 8.409, "c": 7.85, "beta": 98.09}, "sites": [["Tl", "2e", 0.0274, 0.25, 0.4418], ["V", "2e", 0.0746, 0.25, 0.9291], ["V", "4f", 0.4442, 0.5544, 0.1838], ["O", "2e", 0.4114, 0.25, 0.7454], ["O", "2e", 0.8896, 0.25, 0.0777], ["O", "4f", 0.1207, 0.6005, 0.2262], ["O", "4f", 0.3185, 0.0879, 0.9946], ["O", "4f", 0.4232, 0.5634, 0.6688]], "relaxed_in": "r²SCAN", "starting_structure": "a measured one from the Crystallography Open Database"}, "ground_state": {"method": "r²SCAN", "program": "dft", "energy_above_hull_meV_per_atom": 0, "magnetic_order": "none"}, "notes_on_the_results": {"notes": ["The remaining notes are on the crystal's structure and ground state.", "Learned potentials relaxed some other structures of this formula and put them higher, and DFT didn't calculate them, so one may still be lower."]}, "run_times": {"this_property": ["HSE06 single point (24 atoms, 16 k-points): 27 s on 16 vCPUs (Intel Xeon).", "HSE06 DFPT permittivity and Born charges with their ground state (24 atoms, 16 k-points, further k-points of its own for the field's response): 3.2 min on 16 vCPUs (Intel Xeon).", "Together these used 58 vCPU-minutes."]}}